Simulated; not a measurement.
{"formula": "Mn3Sn", "space_group": "Cmcm", "property": "sound speeds, the Debye temperature, and rough estimates of the thermal conductivity", "method": {"name": "Christoffel's equation for sound, starting from the crystal as relaxed in r²SCAN", "program": "dft", "run_in": "r²SCAN", "by_quantity": ["Debye temperature, longitudinal speed of sound, transverse speed of sound: r²SCAN, from the elastic constants"], "in_general": "The elastic constants, from strained cells in the ground state's own method, give the speeds and the Debye temperature. Cahill's model gives the conductivity of a glass, and Slack's formula a rough one for the crystal, with no scattering calculated and the anharmonicity guessed from Poisson's ratio. In our test on 51 measured crystals, with r²SCAN's elastic constants, Slack's was typically off by a factor of 2.6, either way. The ground state's own program gives the stresses. Our own scripts fit the elastic constants to them, and apply the published formulas.", "caveats": ["Real crystals have a little extra Mn on the Sn sites. This is the ideal Mn₃Sn."]}, "values": {"longitudinal_sound_speed_of_a_polycrystal_in_km/s": 4.24, "shear_sound_speed_of_a_polycrystal_in_km/s": 2.43, "Debye_mean_of_the_sound_speeds_in_km/s": 2.7, "highest_sound_speed_in_any_direction_in_km/s": 4.55, "lowest_sound_speed_in_any_direction_in_km/s": 2.23, "acoustic_impedance_of_a_polycrystal_in_MRayl": 30.1, "Debye_temperature_from_the_elastic_constants_in_K": 315, "least_lattice_thermal_conductivity_at_300_K_by_Cahill's_model_in_W/(m_K)": 0.73, "lattice_thermal_conductivity_at_300_K_by_Slack's_formula_in_W/(m_K)": null}, "structure": {"cell": {"a": 5.746, "b": 9.912, "c": 4.666}, "sites": [["Mn", "4c", 0, 0.1494, 0.25], ["Mn", "8g", 0.2482, 0.9129, 0.25], ["Sn", "4c", 0, 0.6687, 0.25]], "relaxed_in": "r²SCAN", "starting_structure": "a measured one from the Crystallography Open Database"}, "notes_on_the_results": {"notes": ["Sound, from the elastic constants by the DFT code's r²SCAN: in a polycrystal 4.24 km/s lengthwise and 2.43 in shear, from a bulk modulus of 71.7 GPa, a shear modulus of 41.9 GPa and a density of 7.09 g/cm³. Its acoustic impedance is 30.1 MRayl.", "The three waves' speeds in km/s are 4.27, 2.43 and 2.41 along a; 4.19, 2.43 and 2.23 along b; 4.55, 2.41 and 2.23 along c. Over all directions they range from 2.23 to 4.55.", "Debye temperature: 315 K, from a mean speed of 2.70 km/s, which is over the single crystal's directions and weights the slowest waves most.", "Cahill's model gives 0.73 W/(m K) at 300 K for the conductivity that its lattice would have as a glass, which is roughly the least that it could have.", "In r²SCAN it is a metal, whose electrons carry and scatter heat, so Slack's estimate is left out."]}, "run_times": {"this_calculation": ["r²SCAN relaxation in a fixed cell for the elastic constants, 7 runs (16 atoms, 858 k-points, spin-polarised): from 6.8 min to 18 min (both of those: 4 steps) on 16 vCPUs, summing to 82 min."]}}